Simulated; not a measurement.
{"formula": "BiVO4", "space_group": "C2", "property": "spin–orbit splittings at the band edges", "method": {"name": "r²SCAN with spin–orbit coupling", "program": "dft", "known_error": "In our tests on 11 semiconductors with no atom heavier than tellurium, r²SCAN's split-off energies were typically 5% under the measured ones (in Carrier and Wei, arXiv:cond-mat/0403409), while its gaps are usually too narrow, and its spin splittings have had only one test against measurement (Sakano et al., arXiv:1205.3005)."}, "notes": ["The bands, and so the gap, were made self-consistent with spin–orbit coupling, with no atom moved.", "Coordinates of k are in the reciprocal axes of the conventional cell.", "The remaining notes are on the crystal's structure and ground state.", "With spin–orbit coupling a gap in r²SCAN is usually too narrow, so it needn't be nearer the real one than the gap without."], "structure": {"cell": {"a": 7.734, "b": 5.485, "c": 5.263, "beta": 123.84}, "sites": [["Bi", "2a", 0, 0, 0], ["V", "2b", 0, 0.4327, 0.5], ["O", "4c", 0.1212, 0.2621, 0.8354], ["O", "4c", 0.193, 0.6101, 0.5433]], "relaxed_in": "r²SCAN", "starting_structure": "a calculated one from the Materials Project"}, "values": {"r²SCAN_gap_without_the_coupling_eV": 3.26, "r²SCAN_gap_with_the_coupling_eV": 2.96, "valence_top_at": "near k = (0.94, 0.02, −0.29)", "conduction_bottom_at": "near k = (0.94, 0, −0.62)", "valence_spin_splitting_meV": 8, "conduction_spin_splitting_meV": 340}, "ground_state": {"method": "r²SCAN", "program": "dft", "energy_above_hull_meV_per_atom": 51, "magnetic_order": "none"}, "notes_on_the_results": {"notes": ["Without the coupling, neither edge is a threefold level that lies clear of the other bands, so no split-off energy is given.", "Spins at the valence edge: the band's two branches lie 7.5 meV apart. The edge is a valley away from the k-points at which time reversal makes them meet, so it has no linear coefficient.", "Spins at the conduction edge: the band's two branches lie 339 meV apart, with their spins roughly along [3 0 2]. The edge is a valley away from the k-points at which time reversal makes them meet, so it has no linear coefficient. Of such points the band comes nearest to the edge at the zone-boundary point k = (1, 0, −0.5), 92 meV higher, near which its branches part by 2αk, with α of 0.82 eV Å along [1 0 3], 0.58 along [0 1 0], and 0.38 at right angles to both.", "The remaining notes are on the crystal's structure and ground state.", "The crystal lies 51 meV per atom above another structure of this formula, one from the Materials Project in space group I4_1/a.", "Without spin–orbit coupling, a wide gap in r²SCAN of an oxide of Bi is typically within about 10% of the measured edge of absorption."]}, "run_times": {"this_property": ["r²SCAN+SOC single point with band energies (6 atoms, 100 k-points, with a search for the band edges over many further k-points): 12 s on 16 vCPUs (AMD EPYC)."]}}